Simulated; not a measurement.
{"formula": "HfFe4Rh", "space_group": "F-43m", "property": "Bader charges", "method": {"name": "r²SCAN, with Bader's analysis of the density", "program": "our DFT code", "known_error": "In our tests on over 100 crystals, our DFT code's and VASP's mean charges of an element differed by 0.01 e in the median, and by about 0.3 e at most, in perchlorates, where our DFT code's match a calculation with all the electrons."}, "notes": ["A Bader charge is not an oxidation state: in a salt it's usually smaller, and in an alloy it also counts how the atoms share the space.", "Our own script averages the atoms' charges, and gives any maximum of the density on a bond between two like atoms of a non-metal or metalloid to those atoms.", "Electrons between the atoms, as in an electride, count as an atom's unless the density has a maximum there.", "The values leave out spin–orbit coupling.", "The remaining notes are on the crystal's structure and ground state.", "r²SCAN puts the magnetic metals Cr, Fe and Co too low in energy beside many of their compounds, so one that has been made can seem unstable, most of all where that element is among its competing phases.", "The magnetic orders were compared without spin–orbit coupling, which is strong on Rh, and can change which is lowest.", "r²SCAN can give a metal moments that are too large, or that the real one lacks, and can choose the wrong order."], "structure": {"cell": {"a": 6.873}, "sites": [["Hf", "4a", 0, 0, 0], ["Fe", "16e", 0.6246, 0.6246, 0.6246], ["Rh", "4c", 0.25, 0.25, 0.25]], "relaxed_in": "r²SCAN", "starting_structure": "a calculated one from the Alexandria database"}, "values": {"mean_charges_e": {"Hf": 1.62, "Fe": -0.19, "Rh": -0.87}, "mean_basin_volumes_Å3": {"Hf": 13.0, "Fe": 12.4, "Rh": 18.6}}, "ground_state": {"method": "r²SCAN", "program": "our DFT code", "energy_above_hull_meV_per_atom": 99, "magnetic_order": "ferromagnetic"}, "run_times": {"this_property": ["Our DFT code, r²SCAN single point with Bader charges (6 atoms, 10×10×10 k-mesh, spin-polarised): 64 s on 4 vCPUs (Intel Xeon)."]}}